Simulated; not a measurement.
{"formula": "SnVCl6", "space_group": "P-31c", "property": "effective masses", "method": {"name": "r²SCAN+U+rVV10 without spin–orbit coupling or phonons, as the bare bands' conductivity masses, averaged over each edge's carriers at 300 K", "program": "The DFT code and BoltzTraP2 26.3.1"}, "notes": ["A carrier's mass is the harmonic mean over directions.", "The distance to the next band is the least at one k-point, among the states within 0.1 eV of the edge.", "The masses are averaged over magnetic domains.", "The moments are held in their order, which a real crystal may have lost at 300 K. Another order, even of nearly the same energy, can halve or double a heavy mass.", "These masses can depend strongly on the U, and with the same U two codes differed by a quarter in one of our tests. Real carriers in such a crystal may hop as small polarons, which are left out.", "The remaining notes are on the crystal's structure and ground state.", "In our tests on five chlorides and bromides, the gap in r²SCAN with a U was up to 1.5 eV too narrow.", "r²SCAN+U+rVV10 can choose the wrong magnetic order, or give one to a crystal that really has none."], "caution": "Some of these results are doubtful; see the notes after them.", "values": {"electron_mass_mₑ": 1.1, "electron_masses_by_direction_mₑ": {"in the ab plane": 1.2, "along c": 0.84}, "electron_density_of_states_mass_mₑ": 1.0, "effective_density_of_conduction_states_at_300_K_per_cm3": 2.6e+19, "distance_to_the_next_conduction_band_of_its_spin_eV": 0.13, "hole_mass_mₑ": 15, "hole_masses_by_direction_mₑ": {"in the ab plane": 12, "along c": 29}, "hole_density_of_states_mass_mₑ": 12, "effective_density_of_valence_states_at_300_K_per_cm3": 1e+21, "distance_to_the_next_valence_band_of_its_spin_eV": 0.0}, "structure": {"cell": {"a": 6.274, "c": 11.708}, "sites": [["Sn", "2a", 0, 0, 0.25], ["V", "2c", "1/3", "2/3", 0.25], ["Cl", "12i", 0.0177, 0.3333, 0.1312]], "relaxed_in": "r²SCAN+U+rVV10 (U = 1 eV on V)", "starting_structure": "a guess, made by putting other elements into another crystal's structure, and relaxing or resizing it with learned potentials"}, "ground_state": {"method": "r²SCAN+U+rVV10", "program": "dft", "energy_above_hull_meV_per_atom": 0, "magnetic_order": "antiferromagnetic"}, "notes_on_the_results": {"notes": ["The magnetic cell is twice as large as the crystal's primitive cell. That folds the bands, so the next band can be the same one, brought from another wavevector.", "The remaining notes are on the crystal's structure and ground state.", "A non-collinear magnetic order, of which none was calculated, is likely to be lower."], "on_the_method": {"known_error": "We have no test on magnets or on bands as narrow as its holes', whose masses depend strongly on the functional and the U, and whose real carriers often hop as small polarons."}}, "run_times": {"this_property": ["r²SCAN+U+rVV10 single point with band energies, 6 runs (32 atoms, 72 k-points, spin-polarised): from 56 s (bands at 12 k-points) to 5.7 min (bands at 258 k-points) on 16 vCPUs, summing to 20 min.", "BoltzTraP2, band interpolation and Boltzmann transport (32 atoms, 20 bands, 446 irreducible k-points): 8 s on 4 vCPUs (AMD EPYC).", "Together these used 5.4 vCPU-hours."]}}